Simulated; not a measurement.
{"formula": "Na2AgAlP2", "space_group": "Ibam", "property": "relaxed structure and formation energy", "method": {"name": "r²SCAN", "program": "dft", "known_error": "On compounds other than oxides and halides in our tests, it missed measured formation enthalpies by 0.06 eV per atom and volumes by 1.6% on average. Its competing phases and elements may have used any of our builds. Put on one zero, their energies agreed within 0.13 meV per atom in nine of ten, but about one magnetic run in fifty ended in another state."}, "notes": ["A learned potential took the relaxation's first steps, and DFT finished it. No distortion of lower symmetry was looked for, except any that an order of spins or orbitals brings, so the crystal may be unstable against one.", "The hull is built from a list of measured and predicted phases of these elements, in the same method. Most of those were relaxed by a learned potential and then loosely by DFT, which in a few left the potential's cell as it was.", "In our tests the cohesive energies of 22 transition metals missed by 0.4 eV per atom on average, and a compound carries its elements' errors in proportion.", "The formation energy is relative to bcc Na, fcc Ag, fcc Al and black P (measured enthalpies usually start from red P or else from white P, which lies higher).", "The gap in r²SCAN is typically 20 to 30% too narrow, by our tests."], "values": {"formation_energy_eV_per_atom": -0.549, "energy_above_hull_meV_per_atom": 0, "cohesive_energy_eV_per_atom": 3.11, "band_gap_eV": 1.53, "gap_is_direct": true, "least_direct_gap_eV": 1.53, "density_g_per_cm3": 3.43, "volume_Å3_per_atom": 19.6, "magnetic_order": "none", "dimensions_of_bonding": 3, "is_polar": false, "nearest_neighbours_Å": {"Al–P": 2.42, "Ag–P": 2.69, "Na–P": 2.93}, "neighbours": {"Na": "5 P at 2.93 to 3.15 Å and 2 Ag at 3.12 Å", "Ag": "4 P at 2.69 Å, 2 Al at 2.89 Å, 2 Ag at 2.97 Å and 4 Na at 3.12 Å [AgP₄ tetrahedron, angles 102 to 113°]", "Al": "4 P at 2.42 Å, 2 Ag at 2.89 Å and 2 Al at 2.97 Å [AlP₄ tetrahedron, angles 104 to 120°]", "P": "2 Al at 2.42 Å (76° apart), 2 Ag at 2.69 Å and 5 Na at 2.93 to 3.15 Å"}, "shortest_distances_of_other_pairs_Å": {"Na–Al": 3.29, "Na–Na": 3.5}, "lowest_mixture_of_other_formulas": [{"formula": "Na2AgP", "space_group": "Cmcm", "share_of_atoms": 0.667, "formation_energy_eV_per_atom": -0.433, "structure_is_by_analogy": true}, {"formula": "AlP", "space_group": "F-43m", "share_of_atoms": 0.333, "formation_energy_eV_per_atom": -0.746, "structure_is_from": "the Materials Project"}], "energy_above_that_mixture_meV_per_atom": -12}, "structure": {"cell": {"a": 5.785, "b": 13.706, "c": 5.934}, "sites": [["Na", "8j", 0.2167, 0.178, 0], ["Ag", "4a", 0, 0, 0.25], ["Al", "4b", 0.5, 0, 0.25], ["P", "8j", 0.2079, 0.3918, 0]], "relaxed_in": "r²SCAN", "before_relaxation": {"source": "a calculated one, made by putting other elements into a structure from the Materials Project or the Crystallography Open Database and relaxing it with the learned potential PET-OMat", "space_group": "Ibam", "cell": {"a": 5.82, "b": 13.786, "c": 5.976}, "sites": [["Na", "8j", 0.217, 0.1783, 0], ["Ag", "4a", 0, 0, 0.25], ["Al", "4b", 0.5, 0, 0.25], ["P", "8j", 0.2067, 0.3917, 0]]}}, "notes_on_the_results": {"notes": ["Through its 5 P, Na shares edges with 8 Na, 2 Ag and 2 Al, and corners with 4 Na (Na–P–Na 141 to 143°), 6 Ag and 6 Al. Through its 4 P, Ag shares edges with 4 Na, 2 Ag and 2 Al, and corners with 12 Na and 4 Al. Through its 4 P, Al shares edges with 4 Na, 2 Ag and 2 Al, and corners with 12 Na and 4 Ag.", "Learned potentials relaxed some other structures of this formula and put them higher, and DFT didn't calculate them, so one may still be lower. The nearest is in space group Cmce, and is estimated to lie about 15 meV per atom higher.", "The relaxed crystal is itself among the listed phases, one from our own calculations.", "No moments survive from a start with parallel spins.", "The band gap is direct, at Γ."]}, "run_times": {"relaxation_and_ground_state": ["r²SCAN single point, 2 runs (12 atoms): 8 s (36 k-points, spin-polarised) and 10 s (160 k-points) on 4 vCPUs (Intel Xeon).", "r²SCAN relaxation (12 atoms, 36 k-points, 4 steps): 10 s on 4 vCPUs (Intel Xeon).", "r²SCAN single point with band energies, 2 runs (12 atoms, 36 k-points): 6 s (bands at 10 k-points) and 14 s (bands at 62 k-points) on 4 vCPUs.", "Together these used 3.2 vCPU-minutes."]}}